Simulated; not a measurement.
{"formula": "Y4GaSb", "space_group": "C2/c", "property": "relaxed structure and formation energy", "method": {"name": "r²SCAN", "program": "dft", "known_error": "On alloys and other crystals with few anions or none in our tests, it missed measured formation enthalpies by 0.05 eV per atom and volumes by 1.5% on average. Its competing phases and elements may have used any of our builds. Put on one zero, their energies agreed within 0.13 meV per atom in nine of ten, but about one magnetic run in fifty ended in another state."}, "notes": ["A learned potential took the relaxation's first steps, and DFT finished it. No distortion of lower symmetry was looked for, except any that an order of spins or orbitals brings, so the crystal may be unstable against one.", "The values with spin–orbit coupling rest on a further run, with no atom moved and the spins started along c. All the others leave it out.", "The hull is built from a list of measured and predicted phases of these elements, in the same method. Most of those were relaxed by a learned potential and then loosely by DFT, which in a few left the potential's cell as it was.", "In our tests the cohesive energies of 22 transition metals missed by 0.4 eV per atom on average, and a compound carries its elements' errors in proportion.", "The states at the Fermi level are averaged over about 0.1 eV.", "A label such as Y1 counts that element's sites, in the structure's order.", "The formation energy is relative to hcp Y (ferromagnetic in r²SCAN, unlike the real metal; the moments lower that metal by about 40 meV per Y atom), α-Ga and rhombohedral Sb.", "Our list of phases has no other structure of this formula, so none was compared.", "r²SCAN can give a metal moments that are too large, or that the real one lacks, and can choose the wrong order."], "values": {"formation_energy_eV_per_atom": -0.686, "energy_above_hull_meV_per_atom": 88, "cohesive_energy_eV_per_atom": 4.33, "band_gap_eV": 0.0, "states_at_fermi_level_per_eV_per_atom": 0.65, "unenhanced_sommerfeld_coefficient_mJ_per_K2_per_mol_of_atoms": 1.53, "density_g_per_cm3": 5.31, "volume_Å3_per_atom": 28.53, "magnetic_order": "ferromagnetic", "kind_of_order_is_decided_in_this_method": true, "net_moment_μB_per_formula_unit": 2.57, "formation_energy_with_spin_orbit_eV_per_atom": -0.686, "band_gap_with_spin_orbit_eV": 0.0, "states_at_fermi_level_with_spin_orbit_per_eV_per_atom": 0.65, "dimensions_of_bonding": 3, "is_polar": false, "nearest_neighbours_Å": {"Y–Ga": 2.98, "Y–Sb": 3.12}, "neighbours": {"Y1": "2 Ga at 3.06 and 3.08 Å, 2 Sb at 3.20 and 3.24 Å and 8 Y at 3.56 to 3.82 Å", "Y2": "2 Ga at 2.98 and 3.00 Å, 2 Sb at 3.12 and 3.18 Å and 8 Y at 3.49 to 3.82 Å", "Ga": "8 Y at 2.98 to 3.08 Å and 2 Ga at 3.19 Å", "Sb": "8 Y at 3.12 to 3.24 Å"}, "lowest_mixture_of_other_formulas": [{"formula": "Y5GaSb2", "space_group": "Pnma", "share_of_atoms": 0.667, "formation_energy_eV_per_atom": -0.957, "structure_is_by_analogy": true}, {"formula": "Y3Ga2", "space_group": "I4/mcm", "share_of_atoms": 0.208, "formation_energy_eV_per_atom": -0.653, "structure_is_from": "the Materials Project"}, {"formula": "Y", "share_of_atoms": 0.125}], "energy_above_that_mixture_meV_per_atom": 88}, "structure": {"cell": {"a": 9.088, "b": 13.577, "c": 6.38, "beta": 119.56}, "sites": [["Y", "8f", 0.1162, 0.1809, 0.0844], ["Y", "8f", 0.2057, 0.4279, 0.2962], ["Ga", "4e", 0, 1.0002, 0.25], ["Sb", "4e", 0, 0.6238, 0.25]], "relaxed_in": "r²SCAN", "before_relaxation": {"source": "a calculated one from the Alexandria database", "space_group": "C2/c", "cell": {"a": 8.921, "b": 13.638, "c": 6.207, "beta": 116.76}, "sites": [["Y", "8f", 0.1122, 0.1833, 0.0754], ["Y", "8f", 0.2062, 0.4228, 0.3152], ["Ga", "4e", 0, 0.9999, 0.25], ["Sb", "4e", 0, 0.6214, 0.25]]}}, "run_times": {"relaxation_and_ground_state": ["The learned potential PET-MAD, first guess at the structure, which DFT may not use (12 atoms): 11 s on 4 vCPUs (Intel Xeon).", "r²SCAN single point (12 atoms, 36 k-points, spin-polarised): 71 s on 4 vCPUs (Intel Xeon).", "r²SCAN single point, 21 runs: from 12 s (12 atoms, 150 k-points, light settings) to 2.7 min (24 atoms, 144 k-points, spin-polarised) on 16 vCPUs (Intel Xeon), summing to 22 min.", "r²SCAN relaxation, 3 runs (spin-polarised, 7 steps): from 1.9 min (12 atoms, 135 k-points) to 3.5 min (24 atoms, 60 k-points) on 16 vCPUs (Intel Xeon), summing to 8.2 min.", "r²SCAN single point with band energies (12 atoms, 288 k-points, bands at 203 k-points, spin-polarised): 71 s on 16 vCPUs (Intel Xeon).", "r²SCAN single point with density of states (12 atoms, 60 k-points, 480-point k-mesh for the density of states, spin-polarised): 45 s on 16 vCPUs (Intel Xeon).", "r²SCAN+SOC single point with density of states (12 atoms, 60 k-points, 480-point k-mesh for the density of states): 3.0 min on 16 vCPUs (Intel Xeon).", "Together these used 9.4 vCPU-hours."]}}